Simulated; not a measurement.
{"formula": "Mo(PO4)F", "space_group": "C2/m", "property": "altermagnetism and spin splitting", "method": {"name": "r²SCAN+U (U = 2.7 eV on Mo)", "program": "dft", "known_error": "Its classing of a given order agreed with a second analysis for all 137 antiferromagnets in our tests, so it is as sure as the calculated order and structure."}, "notes": ["These values belong to the calculated collinear order, which may well not be the real one, and another order would have others.", "The remaining notes are on the crystal's structure and ground state.", "The gap in r²SCAN+U may be too narrow, but a U on Mo or W can also open a gap in a crystal that is really a metal.", "r²SCAN+U can choose the wrong magnetic order, or give one to a crystal that really has none."], "caution": "The crystal's structure or ground state is in some doubt; see the notes after the results.", "values": {"is_altermagnet": false, "largest_spin_moment_within_a_sphere_μB": 1.08}, "structure": {"cell": {"a": 8.286, "b": 6.354, "c": 7.863, "beta": 117.68}, "sites": [["Mo", "4i", 0.1833, 0, 0.2117], ["P", "4i", 0.3654, 0, 0.6941], ["O", "4i", 0.2188, 0, 0.4859], ["O", "4i", 0.444, 0, 0.2939], ["O", "8j", 0.1537, 0.3075, 0.1986], ["F", "4i", 0.0956, 0, 0.9131]], "relaxed_in": "r²SCAN+U (U = 2.7 eV on Mo)", "starting_structure": "a calculated one from the Alexandria database"}, "ground_state": {"method": "r²SCAN+U", "program": "dft", "energy_above_hull_meV_per_atom": 26, "magnetic_order": "antiferromagnetic"}, "notes_on_the_results": {"notes": ["In the calculated order, spins are opposed in all of the Mo–Mo pairs at 3.30 Å. The real crystal's pattern can be another.", "It isn't an altermagnet, since an inversion takes one spin's atoms to the other's, which makes the two spins' bands the same at every k-point. None of the orders that were searched is one.", "The remaining notes are on the crystal's structure and ground state.", "A U works against bonds between atoms of Mo or W, and favours moments in their place. In this crystal, atoms of Mo or W have moments, and their polyhedra share edges or faces. Not all such neighbours really bond. But if these do, their moments, their couplings and the gap may be false, and a form with shorter bonds may be more stable. An oxide may also seem much more stable than it is: of 36 with such moments, the U lowered the energy above the hull in 28, and by over 100 meV per atom in 11."]}}